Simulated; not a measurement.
{"formula": "La2AgZn", "space_group": "Fm-3m", "property": "relaxed structure and formation energy", "method": {"name": "r²SCAN", "program": "dft", "known_error": "On alloys and other crystals with few anions or none in our tests, it missed measured formation enthalpies by 0.05 eV per atom and volumes by 1.5% on average. Its competing phases and elements may have used any of our builds. Put on one zero, their energies agreed within 0.13 meV per atom in nine of ten, but about one magnetic run in fifty ended in another state."}, "notes": ["A learned potential took the relaxation's first steps, and DFT finished it. No distortion of lower symmetry was looked for, except any that an order of spins or orbitals brings, so the crystal may be unstable against one.", "The hull is built from a list of measured and predicted phases of these elements, in the same method. Most of those were relaxed by a learned potential and then loosely by DFT, which in a few left the potential's cell as it was.", "In our tests the cohesive energies of 22 transition metals missed by 0.4 eV per atom on average, and a compound carries its elements' errors in proportion.", "The states at the Fermi level are averaged over about 0.1 eV.", "The formation energy is relative to double hcp La, fcc Ag and hcp Zn.", "The relaxed crystal is itself among the listed phases, one from the Materials Project."], "caution": "Some of these results are doubtful; see the notes after them.", "values": {"formation_energy_eV_per_atom": -0.282, "energy_above_hull_meV_per_atom": 19, "cohesive_energy_eV_per_atom": 3.33, "band_gap_eV": 0.0, "states_at_fermi_level_per_eV_per_atom": 1.06, "unenhanced_sommerfeld_coefficient_mJ_per_K2_per_mol_of_atoms": 2.49, "density_g_per_cm3": 6.86, "volume_Å3_per_atom": 27.28, "magnetic_order": "none", "kind_of_order_is_decided_in_this_method": false, "list_of_orders": [{"order": "parallel spins", "energy_meV_per_magnetic_atom": -0.9}, {"order": "no moments", "energy_meV_per_magnetic_atom": 0}], "dimensions_of_bonding": 3, "is_polar": false, "nearest_neighbours_Å": {"La–Ag": 3.28, "La–Zn": 3.28}, "neighbours": {"La": "4 Ag at 3.28 Å, 4 Zn at 3.28 Å and 6 La at 3.79 Å", "Ag": "8 La at 3.28 Å [cube]", "Zn": "8 La at 3.28 Å [cube]"}, "shortest_distances_of_other_pairs_Å": {"Ag–Zn": 3.79}, "lowest_mixture_of_other_formulas": [{"formula": "La3AgZn2", "space_group": "P4/mmm", "share_of_atoms": 0.75, "formation_energy_eV_per_atom": -0.312, "structure_is_from": "Alexandria"}, {"formula": "LaAg", "space_group": "Pnma", "share_of_atoms": 0.25, "formation_energy_eV_per_atom": -0.268, "structure_is_by_analogy": true}], "energy_above_that_mixture_meV_per_atom": 19}, "structure": {"cell": {"a": 7.586}, "sites": [["La", "8c", 0.25, 0.25, 0.25], ["Ag", "4a", 0, 0, 0], ["Zn", "4b", 0.5, 0.5, 0.5]], "relaxed_in": "r²SCAN", "before_relaxation": {"source": "a calculated one from the Materials Project", "space_group": "Fm-3m", "cell": {"a": 7.582}, "sites": [["La", "8c", 0.25, 0.25, 0.25], ["Ag", "4a", 0, 0, 0], ["Zn", "4b", 0.5, 0.5, 0.5]]}}, "notes_on_the_results": {"notes": ["Another structure of this formula, one built by analogy with a form of Tb₂AgZn, in space group P4/mmm, lies 16 meV per atom below the crystal. That structure has a formation energy of −0.298 eV per atom and 27.1 Å³ per atom, and is listed with 4 atoms in its primitive cell. On its own mesh of k-points, that structure's gap is zero in r²SCAN.", "The magnetic order is undecided, since the lowest states are too close to rank with confidence. One of them has a net moment of 0.4 μB per formula unit, and the values are for another.", "This is the lowest state found from seven collinear starts. The list's distances and energies, per La, are from rougher runs with fewer k-points, on the structure relaxed from parallel spins. The differences below zero are too small for those runs to tell, and the lowest had no final run."]}, "run_times": {"relaxation_and_ground_state": ["The learned potential PET-MAD, first guess at the structure, which DFT may not use (4 atoms): 12 s on 4 vCPUs (AMD EPYC).", "r²SCAN single point, 11 runs: from 5 s (4 atoms, 7×7×7 k-mesh, light settings) to 37 s (8 atoms, 256 k-points, spin-polarised, light settings) on 4 vCPUs (AMD EPYC), summing to 2.3 min.", "r²SCAN relaxation, 3 runs (4 atoms, 4 steps): from 9 s (7×7×7 k-mesh, spin-polarised) to 18 s (2,000 k-points) on 4 vCPUs (AMD EPYC), summing to 39 s.", "r²SCAN single point with band energies (4 atoms, 432 k-points, bands at 72 k-points): 9 s on 4 vCPUs (AMD EPYC).", "Together these used 13 vCPU-minutes."]}}